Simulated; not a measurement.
{"formula": "Ni2CoAl", "space_group": "F-43m", "property": "Bader charges", "method": {"name": "r²SCAN, with Bader's analysis of the density", "program": "our DFT code", "known_error": "In our tests on over 100 crystals, our DFT code's and VASP's mean charges of an element differed by 0.01 e in the median, and by about 0.3 e at most, in perchlorates, where our DFT code's match a calculation with all the electrons."}, "notes": ["Sites are numbered by element in the order of the structure's list, and are given only where an element's atoms differ by 0.05 e or more.", "A Bader charge is not an oxidation state: in a salt it's usually smaller, and in an alloy it also counts how the atoms share the space.", "Our own script averages the atoms' charges, and gives any maximum of the density on a bond between two like atoms of a non-metal or metalloid to those atoms.", "Electrons between the atoms, as in an electride, count as an atom's unless the density has a maximum there.", "The remaining notes are on the crystal's structure and ground state.", "r²SCAN puts the magnetic metals Cr, Fe and Co too low in energy beside many of their compounds, so one that has been made can seem unstable, most of all where that element is among its competing phases.", "r²SCAN can give a metal moments that are too large, or that the real one lacks, and can choose the wrong order."], "caution": "The crystal's structure or ground state is in some doubt; see the notes after the results.", "structure": {"cell": {"a": 5.648}, "sites": [["Ni", "4a", 0, 0, 0], ["Ni", "4c", 0.25, 0.25, 0.25], ["Co", "4b", 0.5, 0.5, 0.5], ["Al", "4d", 0.75, 0.75, 0.75]], "relaxed_in": "r²SCAN", "starting_structure": "a calculated one from the Alexandria database"}, "values": {"mean_charges_e": {"Ni": -0.6, "Co": -0.7, "Al": 1.9}, "charges_of_unlike_sites_e": {"Ni1": -0.98, "Ni2": -0.22}, "mean_basin_volumes_Å3": {"Ni": 12.8, "Co": 13.8, "Al": 5.5}}, "ground_state": {"method": "r²SCAN", "program": "our DFT code", "energy_above_hull_meV_per_atom": 111, "magnetic_order": "ferromagnetic"}, "notes_on_the_results": {"notes": ["The remaining notes are on the crystal's structure and ground state.", "The crystal's relaxation moved far from the starting structure.", "The crystal's relaxation began in space group I-4m2 with 4 atoms in the primitive cell, and ended within 0.03 Å of the higher symmetry of space group F-43m.", "Another structure of this formula, one built by analogy with a form of Ni₂MnAl, in space group Fm-3m, lies 11 meV per atom below the crystal."]}, "run_times": {"this_property": ["Our DFT code, r²SCAN single point with Bader charges (4 atoms, 4,608 k-points, spin-polarised): 1.8 min on 4 vCPUs (Intel Xeon)."]}}